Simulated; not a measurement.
{"material": "amorphous Sn₄₂Ga₃₈Zn₂₀ oxide", "nominal_atomic_percent": {"Ga": 14.56, "O": 61.69, "Sn": 16.09, "Zn": 7.66}, "how_its_cells_were_made": "The learned potential PET-MAD-S 1.6 cooled 6 melts of about 99 atoms (starting temperature 3200 to 3600 K) at 71 to 78 K/ps, with its pressure corrected to DFT's, to 45% of their starting temperature, and then to 300 K in a few ps. VASP, in r²SCAN+rVV10 without spin, then relaxed each glass's atoms and volume at 0 K. Springs kept the hot anions from pairing. So fast a quench leaves more disorder than a real glass has, and the composition may really crystallise or unmix.", "cell": "Number 6 of 6. One cell's values scatter about the glass's.", "atoms_in_the_cell": {"Ga": 14, "O": 61, "Sn": 16, "Zn": 8}, "structure": {"method": "A learned potential's quench, last relaxed in r²SCAN+rVV10 by our DFT code.", "cubic_cell_side_angstrom": 10.616, "positions_angstrom": {"Ga": [[2.46, 9.87, 8.41], [7.98, 7.44, 7.14], [6.44, 2.83, 4.94], [1.32, 8.62, 5.68], [6.65, 2.19, 0.5], [5.89, 10.31, 7.71], [8.26, 4.65, 9.36], [4.6, 2.98, 2.86], [9.53, 3.45, 3.93], [8.03, 7.41, 10.37], [0.92, 0.99, 6.07], [9.82, 2.69, 0.8], [5.6, 7.96, 1.5], [3.15, 8.78, 3.13]], "O": [[8.39, 8.96, 5.08], [8.77, 3.5, 7.86], [2.39, 0.58, 7.15], [2.75, 0.27, 10.03], [5.27, 4.22, 4.23], [4.92, 9.3, 2.81], [10.49, 6.95, 2.6], [4.25, 9.32, 8.2], [6.23, 3.82, 6.58], [7.83, 3.92, 4.37], [7.74, 0.16, 3.2], [5.22, 1.43, 7.99], [8.38, 1.54, 0.66], [3.8, 4.82, 0.34], [5.24, 1.63, 3.99], [6.08, 0.44, 0.69], [9.85, 0.51, 6.78], [0.41, 7.13, 5.25], [2.37, 10.18, 2.11], [3.89, 2.0, 1.26], [5.38, 6.57, 5.38], [2.52, 7.18, 2.55], [1.08, 4.9, 1.16], [6.76, 3.38, 9.65], [3.06, 8.6, 4.98], [5.85, 6.94, 10.31], [9.57, 8.36, 7.64], [1.76, 8.37, 7.42], [9.25, 3.7, 2.16], [7.81, 5.52, 0.43], [0.43, 4.41, 4.25], [5.54, 6.29, 2.36], [0.9, 1.99, 1.31], [4.07, 6.72, 7.58], [2.88, 3.63, 2.97], [4.24, 8.73, 0.45], [9.84, 3.96, 10.1], [1.98, 3.11, 9.48], [2.74, 5.32, 5.38], [10.01, 1.68, 4.2], [8.48, 9.32, 10.04], [3.66, 2.91, 6.07], [0.67, 9.48, 9.34], [7.38, 1.45, 5.81], [10.13, 7.11, 10.48], [2.19, 7.1, 9.89], [0.48, 10.02, 4.83], [8.14, 6.38, 5.66], [6.07, 3.46, 1.71], [2.07, 1.45, 4.57], [7.41, 8.36, 1.39], [10.38, 1.29, 9.43], [7.54, 0.48, 8.32], [0.85, 2.82, 6.62], [6.5, 8.51, 7.35], [0.81, 5.39, 8.21], [4.1, 4.26, 8.28], [5.18, 10.12, 5.8], [10.22, 10.24, 1.64], [8.09, 6.48, 3.07], [8.11, 6.41, 8.7]], "Sn": [[8.16, 10.23, 1.28], [8.85, 0.26, 4.97], [2.41, 3.45, 0.94], [7.03, 2.4, 7.77], [0.2, 3.38, 8.43], [6.66, 5.67, 4.13], [0.89, 0.23, 0.22], [4.1, 0.03, 0.95], [1.21, 6.84, 1.05], [9.32, 7.39, 4.3], [4.43, 4.91, 6.44], [4.64, 8.18, 6.36], [9.4, 10.27, 8.53], [5.73, 5.17, 0.66], [2.06, 3.48, 4.93], [0.45, 7.33, 8.65]], "Zn": [[3.86, 1.01, 5.58], [9.29, 5.56, 1.77], [6.01, 10.41, 3.99], [4.28, 7.63, 9.37], [2.71, 5.23, 9.1], [3.47, 2.42, 8.12], [0.89, 0.59, 3.17], [1.55, 6.1, 3.98]]}}, "density": {"method": "The volume that VASP's r²SCAN+rVV10 gave after the learned potential's quench.", "known_error": "It was 4% from the measured density (root mean square) in 45 oxide glasses and dense films.", "g_per_cm3": 6.07}, "thermal_conductivity": {"method": "Calculated by the harmonic theory of Allen and Feldman, in r²SCAN+rVV10 without spin, by our plane-wave PAW DFT code. That relaxed the cell's atoms again at its volume, to 0.003 eV/Å, and found its force constants by perturbation theory, at 500 eV and Γ. They were interpolated to 4×4×4 wavevectors, with the long-ranged forces of the Born charges. A mode's diffusivity sums its couplings to the others by the heat flux, and we gave that sum's delta function a Gaussian's standard deviation of 1.1 meV, which is four spacings of the lower half of the modes. The modes have Bose–Einstein statistics, and the structure is frozen at every temperature. Anharmonicity, the long free paths of sound waves, any electrons' heat and a film's interfaces are left out.", "known_error": "It usually reads low, and it failed its check on films. For about 55 bulk oxide glasses at room temperature, it gave a median 0.8 of the measured value, and 0.65 to 1.1 for eight in ten. About a quarter of those were measured as diffusivities, which we multiplied by our own heat capacities. For 19 oxide and nitride films the median was 0.8 too, but that range was 0.5 to 1.6, and it predicted the changes between one laboratory's films no better than assuming none. In–Zn and In–Ga–Zn oxides read 0.45 to 0.75, and no oxide of Hf or Zr could be checked. Other temperatures are nearly unchecked, and the cold values can be much lower still, as Si₃N₄'s was at 100 K.", "at_300_k_w_per_m_k": 0.832, "along_x_y_and_z_at_300_k_w_per_m_k": [0.818, 0.886, 0.792], "by_temperature_w_per_m_k": {"100 K": 0.444, "150 K": 0.598, "200 K": 0.705, "250 K": 0.779, "300 K": 0.832, "400 K": 0.896, "500 K": 0.932, "600 K": 0.953}}, "dielectric_response": {"method": "Perturbation theory in r²SCAN+rVV10 by our DFT code, on a shifted 2×2×2 mesh, with the ions' part from the harmonic modes at Γ. One soft mode can dominate that part in a cell.", "known_error": "These weren't themselves checked against measurements. In 356 oxide cells both constants were a median 2% above those of a method in VASP, whose static constant erred by about 25% against measured oxides. That one was 1.6 to 1.8 times too high for five of nine films with much La or Zr, and only 0.4 to 0.6 of the four highest measured constants, those of Nb₂O₅, SrTa₂O₆, LaLuO₃ and a bismuth borate.", "electronic_dielectric_constant": 4.1, "static_dielectric_constant": 13.7, "mean_born_charges_e": {"Ga": 2.99, "O": -2.05, "Sn": 4.06, "Zn": 2.28}}, "run_times": ["r²SCAN+rVV10 relaxation, perturbation theory with a field and Allen–Feldman sums in our DFT code (99 atoms): 572 s on 16 vCPUs (AMD EPYC)."]}